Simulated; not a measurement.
{"formula": "BaSe", "space_group": "Fm-3m", "property": "the elastic constants, and the bulk, shear and Young's moduli", "method": {"name": "small strains, starting from the crystal as relaxed in revPBE+D3", "program": "our DFT code", "run_in": "revPBE+D3", "as_run": ["Our DFT code strained the relaxed crystal, in revPBE+D3."], "in_general": "The cell is strained slightly along each independent direction, its atoms are relaxed, and the elastic constants are read from the stresses, in the ground state's own method and magnetic order. The moduli are Hill's means for a dense polycrystal at 0 K. They say how a perfect crystal gives at first, and nothing of when it yields or breaks. Our DFT code, VASP or ABINIT gives the forces and stresses, and our own scripts fit the constants to them. Outside our DFT code they also relax the atoms, and they correct VASP's stress for its cutoff."}, "notes": ["Our DFT code strained the relaxed crystal, in revPBE+D3."], "values": {"bulk_modulus_in_GPa": 38, "shear_modulus_in_GPa": 22, "Young's_modulus_in_GPa": 55}, "structure": {"cell": {"a": 6.573}, "sites": [["Ba", "4a", 0, 0, 0], ["Se", "4b", 0.5, 0.5, 0.5]], "relaxed_in": "revPBE+D3", "starting_structure": "a measured one from the Crystallography Open Database"}, "notes_on_the_results": {"notes": ["Elastic constants in GPa (atoms relaxed under strains of about 1%): C₁₁ = 92.6, C₁₂ = 10.7, C₄₄ = 14.0.", "A polycrystal, by Hill's mean: bulk modulus 38.0 GPa, shear modulus 21.9 GPa, Young's modulus 55.1 GPa, Poisson's ratio 0.26."]}, "run_times": {"this_calculation": ["Our DFT code, revPBE+D3 relaxation in a fixed cell for the elastic constants, 2 runs (2 atoms, 7×7×7 k-mesh, 1 step): 2 to 4 s each on 4 vCPUs (Intel Xeon)."]}}